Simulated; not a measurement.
{"material": "amorphous Al₀.₅Y₀.₅O₀.₉₁N₀.₃₉ on GaN", "family": "amorphous insulators on GaN and silicon carbide", "design": {"channel": "GaN", "host": "Al", "guest": "Y", "share": 0.5, "nitrogen": 0.3}, "what": "one periodic stack of amorphous Al₀.₅Y₀.₅O₀.₉₁N₀.₃₉ and GaN(0001), with two interfaces", "formula": "Al26Ga120Y26H18N142O54", "method": "Quenched from the melt with the learned potential PET-MAD, and partly relaxed in r²SCAN with the channel's inner planes held. The barriers use this stack's line-up, HSE06 edges for the channel, and dielectric-dependent PBE0 edges for the vibrating glass. The channel is two mirrored halves, whose backs are capped with hydrogen and face each other across a gap.", "check_against_measurements": {"summary": "Barriers for holes were compared with 18 photoemission values from three groups, mostly of simple oxides on GaN. A change of insulator within one group's values was 0.63 eV off, against 1.03 eV for predicting no change, but among the metal oxides alone it was hardly better than predicting no change. Barriers for electrons failed the same check (1.6 eV off, no better than no change), and oxynitrides, the interface's own dipole and the other properties are unchecked.", "properties": {"barrier for holes": {"bar": "missed, with an error in a change of 0.63 eV, where 0.5 was allowed and predicting no change gives 1.03", "least_change_taken_as_resolved": "0.65 eV"}}, "failed": {"barrier for electrons": "an error in a change of 1.63 eV, against a bar of 0.50 and 1.60 for predicting no change"}}, "known_limit": "Against 12 measured cases on GaN and SiC, ten of this method's conduction edges were within about 0.8 eV, as often high as low. MgO's was about 3 eV too low, and that of an oxide of Al and Ti 1.5 eV too high. So a change in the barrier for electrons between insulators was no better than predicting none.", "caveats": ["By our own rule, a cell is partly crystallised if its cations' strongest Bragg peak is over half a perfect crystal's. Glassy ones have 0.15 to 0.4 of it, and some lie between.", "The hybrid's gaps of these glasses can miss those of real films by about 2 eV either way. Silica's is 9.9 eV against a measured 8.9 (Afanas'ev and Stesmans, 2000), and MgO's barriers on GaN are 2.3 eV for holes and 0.1 for electrons, against a measured 1.2 and 2.8 (Supardan and colleagues, 2019)."], "against_photoemission": "This very pair wasn't compared. In the check's Al₂O₃ on GaN, the insulator's conduction edge over the channel's valence edge is 0.13 eV above the median of 3 series of measurements (whose values span 0.8 eV), and the barrier for holes is within 0.1 eV of the median of 2 series of measurements (whose values span 0.8 eV). In the check's Al₀.₆₄Ti₀.₃₆O₁.₆₈ on GaN, the insulator's conduction edge over the channel's valence edge is 1.55 eV above one group's measured value, and the barrier for holes is 0.66 eV above one group's measured value. Nitrogen moves the valence edge, and this design may miss by another amount.", "quench_ps": 13.8, "partly_crystallised": false, "strongest_bragg_peak_of_the_cations": 0.226, "barriers_ev": {"electrons": 2.339, "holes": -0.932}, "r2scan_gap_at_one_k_point_ev": 0.151, "largest_force_left_ev_angstrom": 0.07, "structure_from_learned_potential": {"lattice_angstrom": [[9.567, 5.524, 0.0], [-9.567, 5.524, 0.0], [0.0, 0.0, 47.183]], "sites_fractional": [["Ga", 0.0038, 0.5087, 0.5942], ["Ga", 0.1756, 0.8417, 0.5883], ["Ga", 0.9975, 0.0038, 0.5949], ["Ga", 0.1706, 0.3432, 0.5953], ["Ga", 0.3393, 0.672, 0.5921], ["Ga", 0.3364, 0.1722, 0.5959], ["Ga", 0.5091, 0.5047, 0.5964], ["Ga", 0.6684, 0.8318, 0.5932], ["Ga", 0.5124, 0.0037, 0.5971], ["Ga", 0.6663, 0.335, 0.5939], ["Ga", 0.8411, 0.6702, 0.5947], ["Ga", 0.8356, 0.1727, 0.5924], ["N", 0.1705, 0.6719, 0.5799], ["N", 0.3438, 0.0073, 0.5822], ["N", 0.1669, 0.1716, 0.5821], ["N", 0.3415, 0.504, 0.5819], ["N", 0.5058, 0.8378, 0.5801], ["N", 0.5011, 0.3376, 0.5813], ["N", 0.6738, 0.6669, 0.5809], ["N", 0.8327, 0.0029, 0.5804], ["N", 0.6681, 0.1702, 0.5801], ["N", 0.8349, 0.5026, 0.5812], ["N", 0.0055, 0.8388, 0.5816], ["N", 0.0043, 0.3417, 0.5812], ["Ga", 0.1668, 0.6659, 0.5383], ["Ga", 0.3372, 0.0032, 0.5394], ["Ga", 0.1668, 0.1675, 0.5402], ["Ga", 0.3349, 0.4997, 0.5398], ["Ga", 0.5013, 0.8349, 0.5392], ["Ga", 0.5001, 0.3343, 0.5398], ["Ga", 0.6668, 0.6659, 0.5395], ["Ga", 0.833, 0.0002, 0.5392], ["Ga", 0.6662, 0.1667, 0.5392], ["Ga", 0.833, 0.4999, 0.5395], ["Ga", 0.9991, 0.8339, 0.5389], ["Ga", 0.0009, 0.3343, 0.5394], ["N", 0.0, 0.5, 0.526], ["N", 0.1667, 0.8333, 0.526], ["N", 0.0, 0.0, 0.526], ["N", 0.1667, 0.3333, 0.526], ["N", 0.3333, 0.6667, 0.526], ["N", 0.3333, 0.1667, 0.526], ["N", 0.5, 0.5, 0.526], ["N", 0.6667, 0.8333, 0.526], ["N", 0.5, 0.0, 0.526], ["N", 0.6667, 0.3333, 0.526], ["N", 0.8333, 0.6667, 0.526], ["N", 0.8333, 0.1667, 0.526], ["Ga", 0.0, 0.5, 0.4846], ["Ga", 0.1667, 0.8333, 0.4846], ["Ga", 0.0, 0.0, 0.4846], ["Ga", 0.1667, 0.3333, 0.4846], ["Ga", 0.3333, 0.6667, 0.4846], ["Ga", 0.3333, 0.1667, 0.4846], ["Ga", 0.5, 0.5, 0.4846], ["Ga", 0.6667, 0.8333, 0.4846], ["Ga", 0.5, 0.0, 0.4846], ["Ga", 0.6667, 0.3333, 0.4846], ["Ga", 0.8333, 0.6667, 0.4846], ["Ga", 0.8333, 0.1667, 0.4846], ["N", 0.1667, 0.6667, 0.471], ["N", 0.3333, 1.0, 0.471], ["N", 0.1667, 0.1667, 0.471], ["N", 0.3333, 0.5, 0.471], ["N", 0.5, 0.8333, 0.471], ["N", 0.5, 0.3333, 0.471], ["N", 0.6667, 0.6667, 0.471], ["N", 0.8333, 1.0, 0.471], ["N", 0.6667, 0.1667, 0.471], ["N", 0.8333, 0.5, 0.471], ["N", 0.0, 0.8333, 0.471], ["N", 1.0, 0.3333, 0.471], ["Ga", 0.1667, 0.6667, 0.4295], ["Ga", 0.3333, 1.0, 0.4295], ["Ga", 0.1667, 0.1667, 0.4295], ["Ga", 0.3333, 0.5, 0.4295], ["Ga", 0.5, 0.8333, 0.4295], ["Ga", 0.5, 0.3333, 0.4295], ["Ga", 0.6667, 0.6667, 0.4295], ["Ga", 0.8333, 1.0, 0.4295], ["Ga", 0.6667, 0.1667, 0.4295], ["Ga", 0.8333, 0.5, 0.4295], ["Ga", 0.0, 0.8333, 0.4295], ["Ga", 1.0, 0.3333, 0.4295], ["N", 0.0, 0.5, 0.416], ["N", 0.1667, 0.8333, 0.416], ["N", 0.0, 0.0, 0.416], ["N", 0.1667, 0.3333, 0.416], ["N", 0.3333, 0.6667, 0.416], ["N", 0.3333, 0.1667, 0.416], ["N", 0.5, 0.5, 0.416], ["N", 0.6667, 0.8333, 0.416], ["N", 0.5, 0.0, 0.416], ["N", 0.6667, 0.3333, 0.416], ["N", 0.8333, 0.6667, 0.416], ["N", 0.8333, 0.1667, 0.416], ["Ga", 0.0, 0.5, 0.3745], ["Ga", 0.1667, 0.8333, 0.3745], ["Ga", 0.0, 0.0, 0.3745], ["Ga", 0.1667, 0.3333, 0.3745], ["Ga", 0.3333, 0.6667, 0.3745], ["Ga", 0.3333, 0.1667, 0.3745], ["Ga", 0.5, 0.5, 0.3745], ["Ga", 0.6667, 0.8333, 0.3745], ["Ga", 0.5, 0.0, 0.3745], ["Ga", 0.6667, 0.3333, 0.3745], ["Ga", 0.8333, 0.6667, 0.3745], ["Ga", 0.8333, 0.1667, 0.3745], ["N", 0.1667, 0.6667, 0.3609], ["N", 0.3333, 1.0, 0.3609], ["N", 0.1667, 0.1667, 0.3609], ["N", 0.3333, 0.5, 0.3609], ["N", 0.5, 0.8333, 0.3609], ["N", 0.5, 0.3333, 0.3609], ["N", 0.6667, 0.6667, 0.3609], ["N", 0.8333, 1.0, 0.3609], ["N", 0.6667, 0.1667, 0.3609], ["N", 0.8333, 0.5, 0.3609], ["N", 0.0, 0.8333, 0.3609], ["N", 1.0, 0.3333, 0.3609], ["H", 0.3333, 1.0, 0.3393], ["H", 0.1667, 0.1667, 0.3393], ["H", 0.3333, 0.5, 0.3393], ["H", 0.5, 0.8333, 0.3393], ["H", 0.6667, 0.6667, 0.3393], ["H", 0.6667, 0.1667, 0.3393], ["H", 0.8333, 0.5, 0.3393], ["H", 0.0, 0.8333, 0.3393], ["H", 1.0, 0.3333, 0.3393], ["Ga", 0.9991, 0.4993, 0.0003], ["Ga", 0.1726, 0.8332, 0.9998], ["Ga", 0.9996, 0.9991, 0.9997], ["Ga", 0.1696, 0.3352, 0.0018], ["Ga", 0.3335, 0.6644, 0.9985], ["Ga", 0.3358, 0.167, 0.0002], ["Ga", 0.5042, 0.5022, 0.0023], ["Ga", 0.6657, 0.8353, 0.0032], ["Ga", 0.5037, 0.9984, 0.0004], ["Ga", 0.6679, 0.3322, 0.0016], ["Ga", 0.8388, 0.6655, 0.0009], ["Ga", 0.8366, 0.1705, 0.9998], ["N", 0.1688, 0.6654, 0.0136], ["N", 0.3369, 0.0018, 0.0131], ["N", 0.1683, 0.165, 0.0137], ["N", 0.3378, 0.5027, 0.0141], ["N", 0.4963, 0.829, 0.0145], ["N", 0.5004, 0.3334, 0.0136], ["N", 0.6728, 0.669, 0.0139], ["N", 0.8349, 0.0027, 0.0131], ["N", 0.6696, 0.1661, 0.0143], ["N", 0.8335, 0.4992, 0.0143], ["N", 0.0042, 0.8339, 0.0125], ["N", 0.0012, 0.3337, 0.0142], ["Ga", 0.1674, 0.6665, 0.0549], ["Ga", 0.3338, 0.0002, 0.055], ["Ga", 0.1671, 0.1664, 0.0552], ["Ga", 0.3337, 0.5011, 0.0555], ["Ga", 0.4984, 0.8323, 0.0556], ["Ga", 0.4997, 0.3328, 0.0555], ["Ga", 0.6678, 0.6668, 0.0557], ["Ga", 0.8343, 0.0014, 0.0552], ["Ga", 0.6673, 0.1662, 0.0554], ["Ga", 0.8337, 0.4999, 0.0556], ["Ga", 0.0011, 0.8337, 0.0548], ["Ga", 0.9998, 0.3333, 0.0554], ["N", 0.0, 0.5, 0.0686], ["N", 0.1667, 0.8333, 0.0686], ["N", 0.0, 0.0, 0.0686], ["N", 0.1667, 0.3333, 0.0686], ["N", 0.3333, 0.6667, 0.0686], ["N", 0.3333, 0.1667, 0.0686], ["N", 0.5, 0.5, 0.0686], ["N", 0.6667, 0.8333, 0.0686], ["N", 0.5, 0.0, 0.0686], ["N", 0.6667, 0.3333, 0.0686], ["N", 0.8333, 0.6667, 0.0686], ["N", 0.8333, 0.1667, 0.0686], ["Ga", 0.0, 0.5, 0.1101], ["Ga", 0.1667, 0.8333, 0.1101], ["Ga", 0.0, 0.0, 0.1101], ["Ga", 0.1667, 0.3333, 0.1101], ["Ga", 0.3333, 0.6667, 0.1101], ["Ga", 0.3333, 0.1667, 0.1101], ["Ga", 0.5, 0.5, 0.1101], ["Ga", 0.6667, 0.8333, 0.1101], ["Ga", 0.5, 0.0, 0.1101], ["Ga", 0.6667, 0.3333, 0.1101], ["Ga", 0.8333, 0.6667, 0.1101], ["Ga", 0.8333, 0.1667, 0.1101], ["N", 0.1667, 0.6667, 0.1237], ["N", 0.3333, 1.0, 0.1237], ["N", 0.1667, 0.1667, 0.1237], ["N", 0.3333, 0.5, 0.1237], ["N", 0.5, 0.8333, 0.1237], ["N", 0.5, 0.3333, 0.1237], ["N", 0.6667, 0.6667, 0.1237], ["N", 0.8333, 1.0, 0.1237], ["N", 0.6667, 0.1667, 0.1237], ["N", 0.8333, 0.5, 0.1237], ["N", 0.0, 0.8333, 0.1237], ["N", 1.0, 0.3333, 0.1237], ["Ga", 0.1667, 0.6667, 0.1651], ["Ga", 0.3333, 1.0, 0.1651], ["Ga", 0.1667, 0.1667, 0.1651], ["Ga", 0.3333, 0.5, 0.1651], ["Ga", 0.5, 0.8333, 0.1651], ["Ga", 0.5, 0.3333, 0.1651], ["Ga", 0.6667, 0.6667, 0.1651], ["Ga", 0.8333, 1.0, 0.1651], ["Ga", 0.6667, 0.1667, 0.1651], ["Ga", 0.8333, 0.5, 0.1651], ["Ga", 0.0, 0.8333, 0.1651], ["Ga", 1.0, 0.3333, 0.1651], ["N", 0.0, 0.5, 0.1787], ["N", 0.1667, 0.8333, 0.1787], ["N", 0.0, 0.0, 0.1787], ["N", 0.1667, 0.3333, 0.1787], ["N", 0.3333, 0.6667, 0.1787], ["N", 0.3333, 0.1667, 0.1787], ["N", 0.5, 0.5, 0.1787], ["N", 0.6667, 0.8333, 0.1787], ["N", 0.5, 0.0, 0.1787], ["N", 0.6667, 0.3333, 0.1787], ["N", 0.8333, 0.6667, 0.1787], ["N", 0.8333, 0.1667, 0.1787], ["Ga", 0.0, 0.5, 0.2202], ["Ga", 0.1667, 0.8333, 0.2202], ["Ga", 0.0, 0.0, 0.2202], ["Ga", 0.1667, 0.3333, 0.2202], ["Ga", 0.3333, 0.6667, 0.2202], ["Ga", 0.3333, 0.1667, 0.2202], ["Ga", 0.5, 0.5, 0.2202], ["Ga", 0.6667, 0.8333, 0.2202], ["Ga", 0.5, 0.0, 0.2202], ["Ga", 0.6667, 0.3333, 0.2202], ["Ga", 0.8333, 0.6667, 0.2202], ["Ga", 0.8333, 0.1667, 0.2202], ["N", 0.1667, 0.6667, 0.2337], ["N", 0.3333, 1.0, 0.2337], ["N", 0.1667, 0.1667, 0.2337], ["N", 0.3333, 0.5, 0.2337], ["N", 0.5, 0.8333, 0.2337], ["N", 0.5, 0.3333, 0.2337], ["N", 0.6667, 0.6667, 0.2337], ["N", 0.8333, 1.0, 0.2337], ["N", 0.6667, 0.1667, 0.2337], ["N", 0.8333, 0.5, 0.2337], ["N", 0.0, 0.8333, 0.2337], ["N", 1.0, 0.3333, 0.2337], ["H", 0.3333, 1.0, 0.2554], ["H", 0.1667, 0.1667, 0.2554], ["H", 0.3333, 0.5, 0.2554], ["H", 0.5, 0.8333, 0.2554], ["H", 0.6667, 0.6667, 0.2554], ["H", 0.6667, 0.1667, 0.2554], ["H", 0.8333, 0.5, 0.2554], ["H", 0.0, 0.8333, 0.2554], ["H", 1.0, 0.3333, 0.2554], ["Y", 0.9909, 0.3314, 0.8158], ["O", 0.7582, 0.2508, 0.6808], ["Al", 0.7261, 0.3282, 0.7129], ["O", 0.4607, 0.3149, 0.7377], ["N", 0.2863, 0.6449, 0.8702], ["O", 0.6485, 0.3134, 0.6327], ["O", 0.766, 0.5167, 0.8195], ["O", 0.9474, 0.4085, 0.864], ["N", 0.5358, 0.9977, 0.6376], ["Al", 0.4941, 0.4778, 0.7535], ["O", 0.9205, 0.8494, 0.814], ["O", 0.9676, 0.17, 0.6795], ["O", 0.6805, 0.6201, 0.862], ["Al", 0.6677, 0.1686, 0.9469], ["O", 0.7193, 0.7233, 0.6853], ["O", 0.8433, 0.2035, 0.9586], ["Al", 0.41, 0.2201, 0.7717], ["Y", 0.9873, 0.3708, 0.6615], ["Al", 0.8948, 0.5632, 0.9365], ["O", 0.1962, 0.8233, 0.9606], ["O", 0.3276, 0.3495, 0.6818], ["Al", 0.1653, 0.1724, 0.9497], ["N", 0.1024, 0.2591, 0.8614], ["O", 0.2214, 0.4851, 0.8105], ["O", 0.752, 0.4892, 0.913], ["O", 0.5432, 0.523, 0.6374], ["Y", 0.613, 0.5953, 0.8176], ["O", 0.5161, 0.5211, 0.9613], ["N", 0.0566, 0.6476, 0.9122], ["Al", 0.5071, 0.8304, 0.9466], ["O", 0.1357, 0.1531, 0.9138], ["O", 0.502, 0.8591, 0.9088], ["O", 0.8506, 0.4685, 0.7349], ["Y", 0.8933, 0.9657, 0.9156], ["Al", 0.0024, 0.5809, 0.7548], ["O", 0.0125, 0.5468, 0.6329], ["O", 0.8215, 0.6524, 0.9603], ["Y", 0.5122, 0.9951, 0.7096], ["O", 0.7953, 0.9674, 0.7524], ["O", 0.2686, 0.897, 0.8928], ["Al", 0.3769, 0.8394, 0.6489], ["O", 0.381, 0.7727, 0.6829], ["Y", 0.6057, 0.7754, 0.7285], ["O", 0.5018, 0.9732, 0.8607], ["Y", 0.2423, 0.9043, 0.7571], ["Y", 0.6339, 0.0393, 0.7762], ["O", 0.665, 0.6266, 0.748], ["Y", 0.502, 0.3257, 0.6655], ["N", 0.4717, 0.8601, 0.7495], ["N", 0.0771, 0.3848, 0.9096], ["Y", 0.2684, 0.3004, 0.8193], ["Al", 0.0199, 0.6904, 0.651], ["Al", 0.9534, 0.2596, 0.8808], ["Al", 0.1995, 0.4728, 0.7259], ["Al", 0.1633, 0.6603, 0.9454], ["O", 0.6766, 0.4387, 0.6953], ["Y", 0.3528, 0.0039, 0.9338], ["O", 0.1643, 0.616, 0.7385], ["O", 0.7693, 0.2143, 0.8051], ["O", 0.418, 0.4961, 0.8464], ["Al", 0.3379, 0.5953, 0.8364], ["O", 0.972, 0.0028, 0.6332], ["N", 0.0057, 0.7527, 0.7575], ["Al", 0.6778, 0.6782, 0.95], ["N", 0.2202, 0.0937, 0.7626], ["N", 0.4819, 0.1177, 0.7873], ["O", 0.6554, 0.3112, 0.9629], ["Al", 0.7035, 0.6764, 0.6494], ["O", 0.3385, 0.687, 0.6304], ["N", 0.6893, 0.1813, 0.7373], ["O", 0.0232, 0.6974, 0.8561], ["N", 0.3781, 0.5434, 0.741], ["Al", 0.2539, 0.9758, 0.6815], ["Al", 0.0835, 0.7953, 0.8877], ["Al", 0.0168, 0.3511, 0.9464], ["O", 0.6481, 0.8139, 0.9636], ["O", 0.2456, 0.0977, 0.8373], ["Al", 0.2007, 0.3171, 0.8954], ["O", 0.6761, 0.8017, 0.6316], ["Y", 0.0021, 0.6989, 0.8083], ["N", 0.9736, 0.497, 0.7887], ["O", 0.6984, 0.7425, 0.9162], ["N", 0.3366, 0.659, 0.9552], ["Y", 0.9814, 0.9796, 0.7762], ["O", 0.432, 0.1101, 0.6833], ["N", 0.0008, 0.5051, 0.9602], ["O", 0.8228, 0.1852, 0.6318], ["O", 0.0177, 0.665, 0.6875], ["O", 0.863, 0.6849, 0.6359], ["N", 0.5735, 0.1606, 0.9131], ["Y", 0.146, 0.1729, 0.6551], ["Y", 0.8285, 0.645, 0.7162], ["Y", 0.5449, 0.3501, 0.927], ["N", 0.5248, 0.9947, 0.9609], ["Y", 0.3715, 0.0076, 0.826], ["O", 0.166, 0.3702, 0.6347], ["Al", 0.101, 0.5359, 0.886], ["O", 0.9971, 0.8917, 0.8886], ["N", 0.1633, 0.5092, 0.6897], ["Al", 0.34, 0.4887, 0.9454], ["Y", 0.24, 0.2197, 0.723], ["O", 0.6859, 0.9606, 0.6982], ["N", 0.3826, 0.4323, 0.9115], ["Y", 0.5196, 0.6265, 0.8856], ["O", 0.3282, 0.1825, 0.6341], ["Al", 0.1921, 0.6882, 0.7005], ["Al", 0.3745, 0.8272, 0.8806], ["Y", 0.8121, 0.5275, 0.8651], ["Y", 0.736, 0.3653, 0.7844], ["N", 0.4734, 0.3982, 0.7903], ["Al", 0.6232, 0.0508, 0.8901], ["O", 0.0093, 0.02, 0.9607], ["O", 0.2063, 0.8482, 0.6502], ["Y", 0.8655, 0.1435, 0.7221], ["O", 0.1519, 0.0474, 0.6907], ["N", 0.1744, 0.3388, 0.9617], ["O", 0.2429, 0.8153, 0.8007], ["O", 0.3234, 0.1668, 0.9587], ["N", 0.8047, 0.0874, 0.8912], ["O", 0.4786, 0.7166, 0.8135], ["Al", 0.6681, 0.1789, 0.6471], ["Y", 0.3431, 0.5443, 0.6636], ["Y", 0.331, 0.6681, 0.7769], ["Y", 0.0257, 0.025, 0.8458], ["Y", 0.7868, 0.9899, 0.6571], ["O", 0.2565, 0.8734, 0.7103], ["O", 0.091, 0.2933, 0.7343], ["N", 0.0374, 0.1547, 0.8061]]}, "structure_after_r2scan": {"lattice_angstrom": [[9.567, 5.524, 0.0], [-9.567, 5.524, 0.0], [0.0, 0.0, 47.183]], "sites_fractional": [["Ga", 0.0004, 0.5048, 0.5944], ["Ga", 0.1733, 0.8392, 0.5909], ["Ga", 0.9947, 0.0008, 0.5951], ["Ga", 0.1665, 0.3395, 0.5957], ["Ga", 0.3362, 0.6681, 0.5924], ["Ga", 0.3327, 0.1698, 0.5957], ["Ga", 0.5063, 0.5016, 0.5966], ["Ga", 0.6653, 0.8292, 0.5934], ["Ga", 0.5086, 0.9998, 0.597], ["Ga", 0.663, 0.3307, 0.5944], ["Ga", 0.8376, 0.6672, 0.5945], ["Ga", 0.8316, 0.1681, 0.5934], ["N", 0.1677, 0.6698, 0.5802], ["N", 0.3398, 0.0043, 0.5821], ["N", 0.1633, 0.1691, 0.5817], ["N", 0.3383, 0.5003, 0.5818], ["N", 0.5025, 0.8338, 0.5799], ["N", 0.4992, 0.3352, 0.5812], ["N", 0.6709, 0.6643, 0.5806], ["N", 0.8297, 0.0001, 0.5804], ["N", 0.6656, 0.167, 0.5801], ["N", 0.8315, 0.4992, 0.5812], ["N", 0.0037, 0.836, 0.5817], ["N", 0.0001, 0.3378, 0.5813], ["Ga", 0.1666, 0.6665, 0.5389], ["Ga", 0.336, 0.002, 0.54], ["Ga", 0.1662, 0.1674, 0.5404], ["Ga", 0.3345, 0.4992, 0.5402], ["Ga", 0.501, 0.8345, 0.5394], ["Ga", 0.5, 0.3341, 0.5401], ["Ga", 0.6666, 0.6656, 0.5397], ["Ga", 0.8326, 0.0001, 0.5395], ["Ga", 0.666, 0.1664, 0.5396], ["Ga", 0.8324, 0.4993, 0.5399], ["Ga", 0.9998, 0.8338, 0.5395], ["Ga", 0.0002, 0.3337, 0.5399], ["N", 0.0, 0.5, 0.526], ["N", 0.1667, 0.8333, 0.526], ["N", 0.0, 0.0, 0.526], ["N", 0.1667, 0.3333, 0.526], ["N", 0.3333, 0.6667, 0.526], ["N", 0.3333, 0.1667, 0.526], ["N", 0.5, 0.5, 0.526], ["N", 0.6667, 0.8333, 0.526], ["N", 0.5, 0.0, 0.526], ["N", 0.6667, 0.3333, 0.526], ["N", 0.8333, 0.6667, 0.526], ["N", 0.8333, 0.1667, 0.526], ["Ga", 0.0, 0.5, 0.4846], ["Ga", 0.1667, 0.8333, 0.4846], ["Ga", 0.0, 0.0, 0.4846], ["Ga", 0.1667, 0.3333, 0.4846], ["Ga", 0.3333, 0.6667, 0.4846], ["Ga", 0.3333, 0.1667, 0.4846], ["Ga", 0.5, 0.5, 0.4846], ["Ga", 0.6667, 0.8333, 0.4846], ["Ga", 0.5, 0.0, 0.4846], ["Ga", 0.6667, 0.3333, 0.4846], ["Ga", 0.8333, 0.6667, 0.4846], ["Ga", 0.8333, 0.1667, 0.4846], ["N", 0.1667, 0.6667, 0.471], ["N", 0.3333, 1.0, 0.471], ["N", 0.1667, 0.1667, 0.471], ["N", 0.3333, 0.5, 0.471], ["N", 0.5, 0.8333, 0.471], ["N", 0.5, 0.3333, 0.471], ["N", 0.6667, 0.6667, 0.471], ["N", 0.8333, 1.0, 0.471], ["N", 0.6667, 0.1667, 0.471], ["N", 0.8333, 0.5, 0.471], ["N", 0.0, 0.8333, 0.471], ["N", 1.0, 0.3333, 0.471], ["Ga", 0.1667, 0.6667, 0.4295], ["Ga", 0.3333, 1.0, 0.4295], ["Ga", 0.1667, 0.1667, 0.4295], ["Ga", 0.3333, 0.5, 0.4295], ["Ga", 0.5, 0.8333, 0.4295], ["Ga", 0.5, 0.3333, 0.4295], ["Ga", 0.6667, 0.6667, 0.4295], ["Ga", 0.8333, 1.0, 0.4295], ["Ga", 0.6667, 0.1667, 0.4295], ["Ga", 0.8333, 0.5, 0.4295], ["Ga", 0.0, 0.8333, 0.4295], ["Ga", 1.0, 0.3333, 0.4295], ["N", 0.0, 0.5, 0.416], ["N", 0.1667, 0.8333, 0.416], ["N", 0.0, 0.0, 0.416], ["N", 0.1667, 0.3333, 0.416], ["N", 0.3333, 0.6667, 0.416], ["N", 0.3333, 0.1667, 0.416], ["N", 0.5, 0.5, 0.416], ["N", 0.6667, 0.8333, 0.416], ["N", 0.5, 0.0, 0.416], ["N", 0.6667, 0.3333, 0.416], ["N", 0.8333, 0.6667, 0.416], ["N", 0.8333, 0.1667, 0.416], ["Ga", 0.0, 0.5, 0.3745], ["Ga", 0.1667, 0.8333, 0.3745], ["Ga", 0.0, 0.0, 0.3745], ["Ga", 0.1667, 0.3333, 0.3745], ["Ga", 0.3333, 0.6667, 0.3745], ["Ga", 0.3333, 0.1667, 0.3745], ["Ga", 0.5, 0.5, 0.3745], ["Ga", 0.6667, 0.8333, 0.3745], ["Ga", 0.5, 0.0, 0.3745], ["Ga", 0.6667, 0.3333, 0.3745], ["Ga", 0.8333, 0.6667, 0.3745], ["Ga", 0.8333, 0.1667, 0.3745], ["N", 0.1667, 0.6667, 0.3609], ["N", 0.3333, 1.0, 0.3609], ["N", 0.1667, 0.1667, 0.3609], ["N", 0.3333, 0.5, 0.3609], ["N", 0.5, 0.8333, 0.3609], ["N", 0.5, 0.3333, 0.3609], ["N", 0.6667, 0.6667, 0.3609], ["N", 0.8333, 1.0, 0.3609], ["N", 0.6667, 0.1667, 0.3609], ["N", 0.8333, 0.5, 0.3609], ["N", 0.0, 0.8333, 0.3609], ["N", 1.0, 0.3333, 0.3609], ["H", 0.3333, 1.0, 0.3393], ["H", 0.1667, 0.1667, 0.3393], ["H", 0.3333, 0.5, 0.3393], ["H", 0.5, 0.8333, 0.3393], ["H", 0.6667, 0.6667, 0.3393], ["H", 0.6667, 0.1667, 0.3393], ["H", 0.8333, 0.5, 0.3393], ["H", 0.0, 0.8333, 0.3393], ["H", 1.0, 0.3333, 0.3393], ["Ga", 0.9962, 0.4982, 1.0], ["Ga", 0.1707, 0.8316, 0.9994], ["Ga", 0.9966, 0.9975, 0.9997], ["Ga", 0.1662, 0.3332, 0.0015], ["Ga", 0.3308, 0.6627, 0.9979], ["Ga", 0.3327, 0.1652, 0.9996], ["Ga", 0.5014, 0.5006, 0.0017], ["Ga", 0.6631, 0.834, 0.0027], ["Ga", 0.5016, 0.9972, 0.9998], ["Ga", 0.6647, 0.3302, 0.001], ["Ga", 0.8356, 0.6642, 0.0003], ["Ga", 0.8333, 0.1695, 0.9993], ["N", 0.1668, 0.6641, 0.0135], ["N", 0.3346, 0.0007, 0.013], ["N", 0.1659, 0.1635, 0.0138], ["N", 0.3353, 0.5011, 0.0139], ["N", 0.494, 0.8276, 0.0144], ["N", 0.4977, 0.332, 0.0134], ["N", 0.6702, 0.6676, 0.0138], ["N", 0.832, 0.0016, 0.0131], ["N", 0.6673, 0.1652, 0.0143], ["N", 0.8302, 0.4979, 0.0141], ["N", 0.0019, 0.8321, 0.0124], ["N", 0.9984, 0.3324, 0.0142], ["Ga", 0.1673, 0.6663, 0.0547], ["Ga", 0.3337, 0.0002, 0.0546], ["Ga", 0.1669, 0.1663, 0.055], ["Ga", 0.3335, 0.5011, 0.0551], ["Ga", 0.4979, 0.8322, 0.0552], ["Ga", 0.4994, 0.3326, 0.0551], ["Ga", 0.6675, 0.6667, 0.0554], ["Ga", 0.8338, 0.0014, 0.0549], ["Ga", 0.667, 0.1661, 0.0551], ["Ga", 0.8332, 0.4997, 0.0552], ["Ga", 0.0008, 0.8333, 0.0545], ["Ga", 0.9993, 0.3332, 0.0551], ["N", 0.0, 0.5, 0.0686], ["N", 0.1667, 0.8333, 0.0686], ["N", 0.0, 0.0, 0.0686], ["N", 0.1667, 0.3333, 0.0686], ["N", 0.3333, 0.6667, 0.0686], ["N", 0.3333, 0.1667, 0.0686], ["N", 0.5, 0.5, 0.0686], ["N", 0.6667, 0.8333, 0.0686], ["N", 0.5, 0.0, 0.0686], ["N", 0.6667, 0.3333, 0.0686], ["N", 0.8333, 0.6667, 0.0686], ["N", 0.8333, 0.1667, 0.0686], ["Ga", 0.0, 0.5, 0.1101], ["Ga", 0.1667, 0.8333, 0.1101], ["Ga", 0.0, 0.0, 0.1101], ["Ga", 0.1667, 0.3333, 0.1101], ["Ga", 0.3333, 0.6667, 0.1101], ["Ga", 0.3333, 0.1667, 0.1101], ["Ga", 0.5, 0.5, 0.1101], ["Ga", 0.6667, 0.8333, 0.1101], ["Ga", 0.5, 0.0, 0.1101], ["Ga", 0.6667, 0.3333, 0.1101], ["Ga", 0.8333, 0.6667, 0.1101], ["Ga", 0.8333, 0.1667, 0.1101], ["N", 0.1667, 0.6667, 0.1237], ["N", 0.3333, 1.0, 0.1237], ["N", 0.1667, 0.1667, 0.1237], ["N", 0.3333, 0.5, 0.1237], ["N", 0.5, 0.8333, 0.1237], ["N", 0.5, 0.3333, 0.1237], ["N", 0.6667, 0.6667, 0.1237], ["N", 0.8333, 1.0, 0.1237], ["N", 0.6667, 0.1667, 0.1237], ["N", 0.8333, 0.5, 0.1237], ["N", 0.0, 0.8333, 0.1237], ["N", 1.0, 0.3333, 0.1237], ["Ga", 0.1667, 0.6667, 0.1651], ["Ga", 0.3333, 1.0, 0.1651], ["Ga", 0.1667, 0.1667, 0.1651], ["Ga", 0.3333, 0.5, 0.1651], ["Ga", 0.5, 0.8333, 0.1651], ["Ga", 0.5, 0.3333, 0.1651], ["Ga", 0.6667, 0.6667, 0.1651], ["Ga", 0.8333, 1.0, 0.1651], ["Ga", 0.6667, 0.1667, 0.1651], ["Ga", 0.8333, 0.5, 0.1651], ["Ga", 0.0, 0.8333, 0.1651], ["Ga", 1.0, 0.3333, 0.1651], ["N", 0.0, 0.5, 0.1787], ["N", 0.1667, 0.8333, 0.1787], ["N", 0.0, 0.0, 0.1787], ["N", 0.1667, 0.3333, 0.1787], ["N", 0.3333, 0.6667, 0.1787], ["N", 0.3333, 0.1667, 0.1787], ["N", 0.5, 0.5, 0.1787], ["N", 0.6667, 0.8333, 0.1787], ["N", 0.5, 0.0, 0.1787], ["N", 0.6667, 0.3333, 0.1787], ["N", 0.8333, 0.6667, 0.1787], ["N", 0.8333, 0.1667, 0.1787], ["Ga", 0.0, 0.5, 0.2202], ["Ga", 0.1667, 0.8333, 0.2202], ["Ga", 0.0, 0.0, 0.2202], ["Ga", 0.1667, 0.3333, 0.2202], ["Ga", 0.3333, 0.6667, 0.2202], ["Ga", 0.3333, 0.1667, 0.2202], ["Ga", 0.5, 0.5, 0.2202], ["Ga", 0.6667, 0.8333, 0.2202], ["Ga", 0.5, 0.0, 0.2202], ["Ga", 0.6667, 0.3333, 0.2202], ["Ga", 0.8333, 0.6667, 0.2202], ["Ga", 0.8333, 0.1667, 0.2202], ["N", 0.1667, 0.6667, 0.2337], ["N", 0.3333, 1.0, 0.2337], ["N", 0.1667, 0.1667, 0.2337], ["N", 0.3333, 0.5, 0.2337], ["N", 0.5, 0.8333, 0.2337], ["N", 0.5, 0.3333, 0.2337], ["N", 0.6667, 0.6667, 0.2337], ["N", 0.8333, 1.0, 0.2337], ["N", 0.6667, 0.1667, 0.2337], ["N", 0.8333, 0.5, 0.2337], ["N", 0.0, 0.8333, 0.2337], ["N", 1.0, 0.3333, 0.2337], ["H", 0.3333, 1.0, 0.2554], ["H", 0.1667, 0.1667, 0.2554], ["H", 0.3333, 0.5, 0.2554], ["H", 0.5, 0.8333, 0.2554], ["H", 0.6667, 0.6667, 0.2554], ["H", 0.6667, 0.1667, 0.2554], ["H", 0.8333, 0.5, 0.2554], ["H", 0.0, 0.8333, 0.2554], ["H", 1.0, 0.3333, 0.2554], ["Y", 0.9756, 0.3189, 0.8159], ["O", 0.7464, 0.2412, 0.6813], ["Al", 0.7122, 0.319, 0.7129], ["O", 0.4463, 0.3028, 0.7377], ["N", 0.276, 0.6389, 0.8698], ["O", 0.64, 0.3024, 0.6328], ["O", 0.7532, 0.5078, 0.8193], ["O", 0.9357, 0.4029, 0.8647], ["N", 0.5269, 0.9885, 0.6368], ["Al", 0.4818, 0.4672, 0.7531], ["O", 0.9079, 0.8392, 0.8135], ["O", 0.9591, 0.1627, 0.6802], ["O", 0.663, 0.6027, 0.8622], ["Al", 0.661, 0.1652, 0.946], ["O", 0.7232, 0.7277, 0.6842], ["O", 0.8376, 0.2027, 0.9588], ["Al", 0.3942, 0.2084, 0.7718], ["Y", 0.9752, 0.3617, 0.6623], ["Al", 0.8898, 0.5615, 0.936], ["O", 0.1941, 0.8206, 0.9606], ["O", 0.3188, 0.3427, 0.6815], ["Al", 0.1582, 0.1681, 0.9495], ["N", 0.0875, 0.2493, 0.8614], ["O", 0.2062, 0.4755, 0.8103], ["O", 0.7459, 0.4853, 0.9131], ["O", 0.54, 0.5176, 0.637], ["Y", 0.5962, 0.581, 0.8172], ["O", 0.5099, 0.5175, 0.9611], ["N", 0.0508, 0.6453, 0.9121], ["Al", 0.5024, 0.8277, 0.946], ["O", 0.1245, 0.1467, 0.9139], ["O", 0.4882, 0.8583, 0.909], ["O", 0.8471, 0.4594, 0.7322], ["Y", 0.884, 0.9612, 0.9153], ["Al", 0.9892, 0.5663, 0.7544], ["O", 0.0048, 0.5388, 0.6328], ["O", 0.8153, 0.6512, 0.9599], ["Y", 0.4993, 0.9866, 0.7107], ["O", 0.7829, 0.9613, 0.7525], ["O", 0.2582, 0.893, 0.8915], ["Al", 0.3698, 0.8317, 0.6489], ["O", 0.367, 0.7633, 0.6828], ["Y", 0.595, 0.7687, 0.7294], ["O", 0.4928, 0.9669, 0.8603], ["Y", 0.2232, 0.891, 0.7567], ["Y", 0.6184, 0.0292, 0.777], ["O", 0.6522, 0.6154, 0.7473], ["Y", 0.4921, 0.3173, 0.6655], ["N", 0.4605, 0.8499, 0.7497], ["N", 0.0708, 0.3826, 0.9096], ["Y", 0.2516, 0.2896, 0.8186], ["Al", 0.0119, 0.6826, 0.6506], ["Al", 0.9433, 0.2548, 0.8812], ["Al", 0.188, 0.4645, 0.7262], ["Al", 0.1582, 0.6573, 0.945], ["O", 0.6638, 0.4304, 0.6953], ["Y", 0.3461, 0.9989, 0.9323], ["O", 0.154, 0.6079, 0.7383], ["O", 0.7539, 0.2026, 0.8062], ["O", 0.401, 0.4838, 0.8464], ["Al", 0.3232, 0.5844, 0.8359], ["O", 0.9683, 0.9995, 0.6329], ["N", 0.9902, 0.7368, 0.7566], ["Al", 0.67, 0.6737, 0.949], ["N", 0.2056, 0.0821, 0.7619], ["N", 0.4692, 0.1107, 0.7881], ["O", 0.6469, 0.3059, 0.9625], ["Al", 0.6988, 0.6709, 0.6491], ["O", 0.3344, 0.6802, 0.6304], ["N", 0.6732, 0.1733, 0.7379], ["O", 0.0118, 0.6898, 0.8558], ["N", 0.367, 0.5341, 0.7404], ["Al", 0.2448, 0.968, 0.6809], ["Al", 0.0726, 0.7893, 0.8869], ["Al", 0.0106, 0.3485, 0.9461], ["O", 0.6431, 0.8103, 0.9634], ["O", 0.2317, 0.0885, 0.8367], ["Al", 0.1886, 0.3089, 0.8948], ["O", 0.6727, 0.7971, 0.6313], ["Y", 0.9858, 0.6867, 0.8072], ["N", 0.9567, 0.482, 0.7881], ["O", 0.6827, 0.7375, 0.9156], ["N", 0.3317, 0.6553, 0.955], ["Y", 0.9678, 0.9732, 0.7761], ["O", 0.4237, 0.0993, 0.6814], ["N", 0.9955, 0.5034, 0.96], ["O", 0.8138, 0.1743, 0.6324], ["O", 0.0112, 0.66, 0.6868], ["O", 0.857, 0.6788, 0.6351], ["N", 0.5619, 0.1569, 0.9127], ["Y", 0.1385, 0.1695, 0.6558], ["Y", 0.8199, 0.6374, 0.7167], ["Y", 0.5373, 0.3461, 0.9262], ["N", 0.5217, 0.992, 0.9605], ["Y", 0.3551, 0.9968, 0.8255], ["O", 0.1564, 0.3641, 0.6346], ["Al", 0.0913, 0.5313, 0.8857], ["O", 0.9831, 0.8823, 0.8888], ["N", 0.152, 0.4998, 0.6897], ["Al", 0.3324, 0.4832, 0.9448], ["Y", 0.2269, 0.2111, 0.7232], ["O", 0.6727, 0.9531, 0.6989], ["N", 0.3716, 0.4226, 0.9114], ["Y", 0.5053, 0.615, 0.8845], ["O", 0.3194, 0.1824, 0.6333], ["Al", 0.1813, 0.6797, 0.7005], ["Al", 0.364, 0.8215, 0.8798], ["Y", 0.8015, 0.5191, 0.8643], ["Y", 0.7188, 0.3511, 0.7853], ["N", 0.4591, 0.3879, 0.79], ["Al", 0.6118, 0.046, 0.8898], ["O", 0.0027, 0.0164, 0.961], ["O", 0.1972, 0.8409, 0.6479], ["Y", 0.852, 0.1389, 0.7232], ["O", 0.1437, 0.0397, 0.6901], ["N", 0.1674, 0.3347, 0.9617], ["O", 0.2279, 0.8038, 0.8001], ["O", 0.3156, 0.1615, 0.9587], ["N", 0.7935, 0.0858, 0.8931], ["O", 0.4657, 0.7046, 0.8136], ["Al", 0.6578, 0.1672, 0.6478], ["Y", 0.3322, 0.5369, 0.6646], ["Y", 0.3183, 0.659, 0.7767], ["Y", 0.0115, 0.0166, 0.8445], ["Y", 0.7826, 0.9772, 0.6593], ["O", 0.2455, 0.8659, 0.7097], ["O", 0.0786, 0.2858, 0.7344], ["N", 0.0229, 0.1448, 0.8058]]}, "definitions": "The barrier for holes is the channel's valence edge less the insulator's, and that for electrons is the insulator's conduction edge less the channel's. By our own rule, the glass's valence edge passes over one filled level for every 20 anions, which in oxides usually puts it 0.2 to 0.7 eV under the highest, and with nitrogen can put it further. Its conduction edge passes over up to as many empty levels that are spread over fewer than ten atoms.", "run_times": ["r²SCAN and HSE06 on the channel's crystal (4 atoms): 11 s on 16 vCPUs (Intel Xeon).", "melt, quench and vibrations of the glass with PET-MAD, 6 runs (115 atoms): 1,921 to 2,009 s each on 4 vCPUs (AMD EPYC).", "r²SCAN relaxation of the glass in the DFT code, 6 runs (115 atoms): 174 to 1,419 s each on 16 vCPUs (Intel Xeon).", "levels of the glass in the DFT code, once with HSE06 and twice with dielectric-dependent PBE0, 6 runs (115 atoms): 298 to 704 s each on 16 vCPUs (Intel Xeon).", "melt and quench of the insulator on the channel with PET-MAD, 10 runs (296 atoms): 566 to 2,325 s each on 16 vCPUs (AMD EPYC, Intel Xeon).", "r²SCAN relaxation of the stack in the DFT code, 10 runs (386 atoms): 431 to 2,067 s each on 16 vCPUs (Intel Xeon)."]}